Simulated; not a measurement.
{"formula": "BAs", "space_group": "F-43m", "property": "the phonon spectrum, its stability, and the vibrational entropy and zero-point energy", "method": {"name": "harmonic phonons, starting from the crystal as relaxed in r²SCAN", "program": "dft", "settings": {"functional": "r2SCAN"}, "run_in": "r²SCAN", "as_run": ["Harmonic phonons with r²SCAN, by frozen waves at 16 distinct wavevectors, interpolated by phonopy from a superlattice that is at least 20 Å across. The LO–TO splitting is from Born charges and ε∞ found by perturbation theory with r²SCAN."], "by_quantity": ["standard entropy: r²SCAN, harmonic, at 298 K", "heat capacity: r²SCAN, harmonic, at constant volume, at 298 K", "highest phonon at Γ without LO–TO splitting: r²SCAN, harmonic"], "in_general": "Force constants come from frozen waves, after relaxing the crystal again if the functional is another, and the LO–TO splitting from Born charges. Anharmonicity is left out, so a structure that heat keeps stable can have imaginary modes. Soft modes depend strongly on the cell, and therefore on the functional. Nine in ten simple crystals' entropies lie within 6% of measured ones (76 tests; CRC Handbook; Robie and Hemingway, 1995). The DFT code gives the forces and Born charges. Our own scripts find the force constants and frequencies at the calculated wavevectors. phonopy interpolates between them, and the scripts sum over its modes."}, "notes": ["Harmonic phonons with r²SCAN, by frozen waves at 16 distinct wavevectors, interpolated by phonopy from a superlattice that is at least 20 Å across. The LO–TO splitting is from Born charges and ε∞ found by perturbation theory with r²SCAN.", "Dispersion: every mode's frequency in cm⁻¹ along three lines from Γ, in the reciprocal axes of the conventional cell, up to the wave that doubles the primitive cell. A point with * is interpolated. At ζ = 0 the modes have the field of a long wave along that line."], "structure": {"cell": {"a": 4.784}, "sites": [["B", "4a", 0, 0, 0], ["As", "4c", 0.25, 0.25, 0.25]], "relaxed_in": "r²SCAN", "starting_structure": "a measured one from the Crystallography Open Database"}, "values": {"has_no_imaginary_phonon_by_r²SCAN": true, "lowest_optical_phonon_at_Γ_(negative_if_imaginary)_by_r²SCAN_in_cm⁻¹": 697, "highest_phonon_at_Γ_without_the_LO_shift_by_r²SCAN_in_cm⁻¹": 697, "lowest_phonon_among_the_waves_that_double_the_cell_(negative_if_imaginary)_by_r²SCAN_in_cm⁻¹": 144, "most_imaginary_phonon_(negative_or_0_if_there_is_none)_by_r²SCAN_in_cm⁻¹": 0, "top_of_the_phonon_spectrum_by_r²SCAN_in_cm⁻¹": 737, "mean_phonon_frequency_by_r²SCAN_in_cm⁻¹": 439, "ratio_of_the_lowest_phonon_gap's_upper_edge_to_its_lower_(1_if_there_is_no_gap)_by_r²SCAN": 1.92, "zero-point_energy_by_r²SCAN_in_meV_per_atom": 81.7, "vibrational_entropy_at_298_K_by_r²SCAN_in_J/(K·mol_of_atoms)": 15.4, "harmonic_heat_capacity_at_298_K_by_r²SCAN_in_J/(K·mol_of_atoms)": 17.0}, "notes_on_the_results": {"notes": ["Stability: no mode is imaginary at the wavevectors that were calculated, and the interpolation finds none between them, though it can miss a weak instability to a uniform strain.", "At Γ the optical modes are at 697 (×3) cm⁻¹. That is without the field of a longitudinal wave, with which the highest is 699 cm⁻¹. The whole spectrum's top is 737 cm⁻¹.", "On the zone's boundary, where a wave doubles the cell, the lowest mode at each point is 144 cm⁻¹ at L and 199 cm⁻¹ at X. The softest has 90% of its kinetic energy on As, and moves the atoms mostly across the wavevector. As moves furthest.", "Branches, with each element's share of their kinetic energy: 3 from 0 to 323 cm⁻¹ (94% As); 3 from 619 to 737 cm⁻¹ (94% B). The gap between them is 296 cm⁻¹ wide, and the frequency of its upper edge is 1.92 times that of its lower edge.", "The mean frequency is 439 cm⁻¹. By element it is 637 for B and 242 for As. At 298 K the root-mean-square displacement along one axis is 0.064 Å for B and 0.054 Å for As.", "The zero-point energy is 81.7 meV per atom, and the vibrational free energy, with it, is 62 meV per atom at 298 K, −10 at 600 K and −158 at 1000 K. At 298 K the entropy is 15.4 and the heat capacity at constant volume 17.0 J/(K·mol of atoms), which is 68% of 3R. These leave out anharmonicity and thermal expansion.", "Along (ζ, 0, 0), ζ = 0: 0 (×3), 697 (×2), 699; ζ = 1/4*: 90 (×2), 126, 682 (×2), 705; ζ = 1/2*: 155 (×2), 232, 651 (×2), 717; ζ = 3/4*: 189 (×2), 300, 633 (×2), 731; ζ = 1: 199 (×2), 323, 626 (×2), 737.", "Along (ζ, ζ, 0), ζ = 0: as above; ζ = 1/4*: 104, 128, 173, 677, 680, 698; ζ = 1/2*: 169, 225, 260, 641, 651, 699; ζ = 3/4*: 193, 254, 291, 624, 632, 713; ζ = 1: 199 (×2), 323, 626 (×2), 737.", "Along (ζ, ζ, ζ), ζ = 0: as above; ζ = 1/8*: 69 (×2), 121, 689 (×2), 700; ζ = 1/4*: 116 (×2), 223, 677 (×2), 702; ζ = 3/8*: 138 (×2), 290, 670 (×2), 705; ζ = 1/2: 144 (×2), 313, 668 (×2), 706."]}, "run_times": {"this_calculation": ["r²SCAN single point, 16 runs: from 2 s (2 atoms, 12×12×12 k-mesh) to 29 s (6 atoms, 576 k-points) on 4 vCPUs (Intel Xeon), summing to 5.8 min.", "r²SCAN single point, 30 runs (12 atoms, 288 k-points): 11 to 51 s each on 16 vCPUs (Intel Xeon), summing to 8.5 min.", "r²SCAN DFPT permittivity and Born charges with their ground state (2 atoms, 7×7×7 k-mesh, 8×8×8 k-mesh for the field's response in a reduced basis): 21 s on 4 vCPUs (Intel Xeon).", "phonopy, phonon spectrum and thermal properties from given force constants (2 atoms): 2 s on 4 vCPUs (Intel Xeon).", "phonopy, phonon dispersion from given force constants (2 atoms): 2 s on 4 vCPUs (Intel Xeon).", "Together these used 2.7 vCPU-hours."]}}